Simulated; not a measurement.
{"formula": "Pd2Pt3Zn2", "space_group": "C2/m", "property": "orbital make-up of the electronic states", "method": {"name": "r²SCAN, with Löwdin's projections of the states", "program": "our DFT code", "known_error": "In our tests on 61 crystals, our DFT code and VASP agreed within 0.05 eV on a centre and 1 point on a share nine times in ten, but another choice of orbitals often changes a share by 10 to 60% of itself, and typically moves a centre by 0.1 eV, or by 0.3 for an early metal's d and 0.7 for a metal's p."}, "notes": ["Our DFT code projects the states on free atoms' orbitals, made orthogonal by Löwdin's method, and our own script averages over energy, so counts and shares are approximate.", "A shell's centre is the mean energy of the middle 80% of its filled states, over all its element's atoms, and its marks are the means around their 10% and 90% points. Its count includes its share of the bonds, so a formally empty shell has one too.", "In our tests against measurement (in arXiv:1505.05245 and arXiv:2007.11150), r²SCAN put the d states of Zn and Cd 1.6 to 3.2 eV too high.", "Energies are from the Fermi level, and states are counted down to −12 eV, or −17 for Zn 3d. A shell may have gaps between its marks, so its centre is a mean and needn't be a level. Weight in a distant band can pull a mark far out, and the centre too.", "Densities of states are of both spins, and are converged to about 5%, except beside narrow peaks and in dips. Those at the Fermi level are averaged over about 0.1 eV, so beside a steep edge they take in its tail.", "The rest of the states lies in shells that aren't named, such as most elements' outer s, or in no orbital, as between the atoms. Most metals' empty p shells aren't projected on, so their neighbours' counts and shares take in part of that weight.", "These states are calculated without spin–orbit coupling, which would split Pt 5d."], "values": {"filled_shells": {"Pd 4d": {"electrons_per_atom": 9.4, "centre_eV": -2.87, "lower_mark_eV": -5.3, "upper_mark_eV": -0.9}, "Pt 5d": {"electrons_per_atom": 9.1, "centre_eV": -3.11, "lower_mark_eV": -5.6, "upper_mark_eV": -0.8}, "Zn 3d": {"electrons_per_atom": 10.0, "centre_eV": -7.27, "lower_mark_eV": -7.6, "upper_mark_eV": -6.3}}, "states_at_the_fermi_level_per_eV_per_atom": 0.51, "mean_states_per_eV_per_atom_in_ranges_from_the_fermi_level": {"−1.5 to 0 eV": 1.08, "−0.3 to 0 eV": 0.55, "0 to 0.3 eV": 0.46, "0 to 1.5 eV": 0.35}, "shares_at_the_fermi_level_percent": {"Pt 5d": 56, "Pd 4d": 23, "the rest": 20}, "states_at_the_fermi_level_per_eV_per_atom_of_its_element": {"Pd 4d": 0.41, "Pt 5d": 0.67, "Zn 3d": 0.009}}, "structure": {"cell": {"a": 8.76, "b": 3.904, "c": 6.001, "beta": 96.46}, "sites": [["Pd", "4i", 0.4199, 0, 0.296], ["Pt", "2a", 0, 0, 0], ["Pt", "4i", 0.2888, 0, 0.8431], ["Zn", "4i", 0.1387, 0, 0.4218]], "relaxed_in": "r²SCAN", "starting_structure": "a calculated one from the Alexandria database"}, "ground_state": {"method": "r²SCAN", "program": "our DFT code", "energy_above_hull_meV_per_atom": 49, "magnetic_order": "none"}, "notes_on_the_results": {"notes": ["Within 1.5 eV of the Fermi level the density of states, per eV and atom and averaged over about 0.1 eV, is highest (1.43) at −0.70 eV. Within 1.5 eV of the Fermi level it is lowest (0.29) at the upper end of that range."]}, "run_times": {"this_property": ["Our DFT code, r²SCAN single point with density of states (7 atoms, 600 k-points, 3,564-point k-mesh for the density of states): 30 s on 16 vCPUs (AMD EPYC)."]}}